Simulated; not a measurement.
{"formula": "RbCuBr6", "space_group": "P-1", "property": "effective masses", "method": {"name": "r²SCAN+rVV10 without spin–orbit coupling or phonons, as the bare bands' conductivity masses, averaged over each edge's carriers at 300 K", "program": "The DFT code and BoltzTraP2 26.3.1"}, "notes": ["A carrier's mass is the harmonic mean over directions.", "The distance to the next band is the least at one k-point, among the states within 0.1 eV of the edge.", "Coordinates of k are in the reciprocal axes of the conventional cell.", "The remaining notes are on the crystal's structure and ground state.", "r²SCAN+rVV10 puts Cu's and Ag's filled d levels too high, so such a compound's gap is typically 1 to 2 eV too narrow, and can close."], "caution": "Some of these results are doubtful; see the notes after them.", "structure": {"cell": {"a": 5.855, "b": 6.765, "c": 7.954, "alpha": 118.25, "beta": 102.33, "gamma": 107.71}, "sites": [["Rb", "1a", 0, 0, 0], ["Cu", "1f", 0.5, 0, 0.5], ["Br", "2i", 0.0934, 0.4241, 0.8713], ["Br", "2i", 0.3537, 0.3065, 0.5933], ["Br", "2i", 0.3777, 0.8978, 0.7196]], "relaxed_in": "r²SCAN+rVV10", "starting_structure": "a calculated one from the Alexandria database"}, "values": {"electron_mass_mₑ": 0.63, "electron_masses_by_direction_mₑ": {"at 6° from [1−1−1]": 0.35, "at 13° from [01−1]": 0.56, "at 20° from [111]": 11}, "electron_density_of_states_mass_mₑ": 1.3, "effective_density_of_conduction_states_at_300_K_per_cm3": 3.5e+19, "conduction_bottom_at": "zone-boundary point k = (0, 0.5, 0)", "distance_to_the_next_conduction_band_eV": 2.1, "hole_mass_mₑ": 1.4, "hole_masses_by_direction_mₑ": {"at 11° from [1−1−1]": 0.58, "at 16° from [11−1]": 2.6, "at 20° from [111]": 18}, "hole_density_of_states_mass_mₑ": 4.3, "effective_density_of_valence_states_at_300_K_per_cm3": 2.3e+20, "valence_top_at": "near k = (−0.45, 0.18, 0.2)", "distance_to_the_next_valence_band_eV": 0.12}, "ground_state": {"method": "r²SCAN+rVV10", "program": "dft", "energy_above_hull_meV_per_atom": 49, "magnetic_order": "none"}, "notes_on_the_results": {"notes": ["The gap of these bands, 0.14 eV, is well under HSE06's with spin–orbit coupling, 0.66, so their edges may be other states than the real ones, or have other shapes."], "on_the_method": {"known_error": "These bands' gap is far from HSE06's, which our tests don't cover, and a light band's mass can then be off by a factor of two or more."}}, "run_times": {"this_property": ["r²SCAN+rVV10 single point with band energies, 5 runs (8 atoms, 96 k-points): from 7 s (bands at 122 k-points) to 18 s (bands at 320 k-points) on 16 vCPUs (Intel Xeon), summing to 65 s.", "r²SCAN+rVV10 single point with band energies (8 atoms, 96 k-points, bands at 1 k-point): 19 s on 4 vCPUs (Intel Xeon).", "BoltzTraP2, band interpolation and Boltzmann transport (8 atoms, 4 bands, 648 irreducible k-points): 8 s on 4 vCPUs (AMD EPYC).", "Together these used 19 vCPU-minutes."]}}